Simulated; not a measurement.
{"formula": "Ca2Ni12As7", "space_group": "P-6", "property": "plasma frequency and Fermi velocity", "method": {"name": "r²SCAN", "program": "The DFT code and BoltzTraP2 26.3.1", "known_error": "In our tests on 28 metals, its plasma frequencies missed the measured ones by 13% in the median and were mostly too high, most of all in the magnets Fe and FeSn, at 1.7 and 2.6 times the measured."}, "notes": ["BoltzTraP2 interpolated the bands from 234 irreducible k-points. The sums over the Fermi surface are at 300 K, without spin–orbit coupling. The plasma frequency is Drude's, unscreened. All electrons are taken to have one mean free path λ, which isn't calculated. Correlations that make electrons heavier are left out."], "values": {"plasma_frequency_eV": 2.54, "rms_fermi_velocity_1e5_m_per_s": 2.14, "resistivity_times_mean_free_path_1e-16_ohm_m2": 18.1, "lowest_plasma_frequency_eV": 1.84, "highest_plasma_frequency_eV": 3.54, "resistivity_times_mean_free_path_along_best_axis_1e-16_ohm_m2": 10.2, "resistivity_times_mean_free_path_along_worst_axis_1e-16_ohm_m2": 29.7}, "structure": {"cell": {"a": 9.328, "c": 3.798}, "sites": [["Ca", "1a", 0, 0, 0], ["Ca", "1d", "1/3", "2/3", 0.5], ["Ni", "3j", 0.1015, 0.3886, 0], ["Ni", "3j", 0.3881, 0.2073, 0], ["Ni", "3k", 0.0422, 0.7574, 0.5], ["Ni", "3k", 0.5535, 0.1254, 0.5], ["As", "1e", "2/3", "1/3", 0], ["As", "3j", 0.0723, 0.6231, 0], ["As", "3k", 0.2623, 0.0356, 0.5]], "relaxed_in": "r²SCAN", "starting_structure": "a calculated one from the Materials Project"}, "ground_state": {"method": "r²SCAN", "program": "dft", "energy_above_hull_meV_per_atom": 9, "magnetic_order": "none"}, "notes_on_the_results": {"notes": ["The plasma frequency is 1.84 eV in the ab plane and 3.54 along c, with a root mean square of 2.54. On their own k-mesh, these sums have 0.73 states per eV and atom at the Fermi level.", "The resistivity times λ is 29.7 × 10⁻¹⁶ Ω m² in the ab plane and 10.2 along c, with a harmonic mean of 18.1."]}, "run_times": {"this_property": ["r²SCAN single point with band energies, 5 runs (21 atoms, 275 k-points): from 28 s (bands at 35 k-points) to 1.8 min (bands at 320 k-points) on 16 vCPUs (AMD EPYC), summing to 6.0 min.", "BoltzTraP2, band interpolation and Boltzmann transport, 3 runs (21 atoms, 11 bands): from 5 s (35 irreducible k-points) to 7 s (234 irreducible k-points) on 4 vCPUs (AMD EPYC), summing to 18 s.", "Together these used 96 vCPU-minutes."]}}